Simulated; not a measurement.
{"formula": "Pd3RhO6", "space_group": "Cmmm", "property": "a calculation that gave no result", "of": {"calculation": "magnetocrystalline anisotropy", "settings": {"functional": "r2SCAN", "self-consistent": false}}, "method": {"name": "magnetocrystalline anisotropy, for the crystal as relaxed in r²SCAN", "program": "dft"}, "notes": ["The remaining notes are on the crystal's structure and ground state.", "Without a U, r²SCAN can turn an insulating oxide or halide with moments into a metal.", "r²SCAN can give a metal moments that are too large, or that the real one lacks, and can choose the wrong order."], "caution": "The crystal's structure or ground state is in some doubt; see the notes after the results.", "structure": {"cell": {"a": 7.316, "b": 10.004, "c": 3.08}, "sites": [["Pd", "2a", 0, 0, 0], ["Pd", "4f", 0.25, 0.25, 0.5], ["Rh", "2b", 0.5, 0, 0], ["O", "4j", 0, 0.3651, 0.5], ["O", "8p", 0.2046, 0.1261, 0]], "relaxed_in": "r²SCAN", "starting_structure": "a calculated one from the Alexandria database"}, "ground_state": {"method": "r²SCAN", "program": "dft", "energy_above_hull_meV_per_atom": 101, "magnetic_order": "antiferromagnetic"}, "notes_on_the_results": {"notes": ["The anisotropy is not settled, since the spins' response to spin–orbit coupling could not be solved.", "The remaining notes are on the crystal's structure and ground state.", "The ground state leaves out spin–orbit coupling, which is strong on Rh, and can change or remove the moments, and with them the order and any gap."]}, "run_times": {"this_calculation": ["r²SCAN single point with force-theorem magnetic anisotropy, stopped by an error (20 atoms, 216 k-points, spin-polarised): 57 s on 16 vCPUs (AMD EPYC)."]}}